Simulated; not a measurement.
{"title": "A matched pair for the selective deposition of Ru: Ru(tmm)(CO)₃, with PhSH as the inhibitor, on TiN(100) and on SiO₂", "precursor": "Ru(tmm)(CO)₃ [tricarbonyl(trimethylenemethane)ruthenium]", "inhibitor": "PhSH [benzenethiol]", "co-reactant": "H₂ [hydrogen]", "series": ["Selective deposition: each precursor, after PhSH [benzenethiol], on two surfaces. The first is bare TiN(100), and the second is amorphous SiO₂ with 4.1 OH per nm²", "Selective deposition: Ru(tmm)(CO)₃ [tricarbonyl(trimethylenemethane)ruthenium], after each inhibitor, on two surfaces. The first is bare TiN(100), and the second is amorphous SiO₂ with 4.1 OH per nm²"], "method": "Plane-wave PAW DFT, on periodic slabs. Learned potentials quenched any glass and proposed the poses and paths, and r²SCAN+rVV10 refined the lowest, so it gives the structures, bond lengths and charges. The other functionals' energies are single points on those structures, with hybrids only where the slab has a gap. A lower pose or path may exist, and only a few sorts of first reaction were searched. On a layer those were up to three sorts at what is left of the surface, and one attack on the inhibitor.", "known_errors": "Such calculations failed our test of whether they predict a measured selectivity. A kinetic rule, which we fixed beforehand, turned their energies into a call of growth on one surface, on the other, or with no selectivity. It was right for 22 of 50 published cases (44%), where always saying “no selectivity” is right for 25. Of the 25 selective cases it got 6 and had 3 backwards, and it called 9 of the other 25 selective. Where all the functionals agreed it was right for 19 of 38. On 24 further cases it got 11, as does that same guess. This tests the slabs, the energies and that rule together, and says nothing of any one energy's accuracy. The simpler comparisons of rates that are given here weren't tested themselves, and neither they nor the methods' agreement should be read as a forecast of whether or where a film grows. Each surface is one small, ideal patch, which is taken to stay as it is. A rate is that of the most reactive site that was found, however scarce, so a face with few such sites can seem as reactive as one with many. Steps, grain boundaries, dirt, later reactions, the precursor's decomposition in the gas and the growth of nuclei are left out, so a ratio of first steps' rates isn't a film's selectivity. This method's transition states missed our check against measurements: r²SCAN+rVV10 put 18 of 19, mostly of small molecules on silicon and metals, lower against the gas than experiments do, and was off by 0.38 eV on average (76% of their mean size, or 3.7 decades in a rate at 250 °C), and rev-vdW-DF2 by 0.30 eV (59%). A second check judged r²SCAN+rVV10's mean errors by pass marks that we fixed beforehand. Its measurements are mostly of small molecules, and its desorptions mostly of weakly bound ones, near 200 K. The 55 free-energy barriers to desorption from metals were 22% off, mostly too high, which passes, but is no better than guessing one value for all (rev-vdW-DF2 was 30% off, mostly too low, and misses). Without Au and Ag r²SCAN+rVV10's error is 32%, which would miss. The 31 on bare oxides and graphite were 18% off, which passes (rev-vdW-DF2 was 29% off, and misses). The 20 prefactors of desorption were 1.5 decades off, mostly too high, which only just passes, but is no better than guessing one value for all. The 16 free-energy barriers to a first reaction on metals were 26% off, mostly too low, which misses (rev-vdW-DF2 was 26% off, mostly too low, and misses). The 14 free-energy barriers to a layer's decomposition on metals were 51% off, mostly too high, which misses, and is no better than guessing one value for all (rev-vdW-DF2 was 50% off, and misses). The worst was four times too high, in a perfect layer that left its fragments no free site, and 3 more layers gave no value. The 10 chances that a precursor reacts at a collision were 4.2 decades off, too high in 8, which misses, and is no better than guessing one value for all (rev-vdW-DF2 was 4.0 decades off, too high in 8, and misses). About half of those references are our estimates from the dose that saturates a face, whereas the calculation is for its best site. The 12 chances that H₂ or CH₄ reacts at a collision with a metal were 1.6 decades off, too high in 12, which passes (rev-vdW-DF2 was 1.0 decades off, too high in 10, and passes). The 43 full layers' densities were 27% off, which misses. On metals the outcome was right for 42 of 43 molecules that react on heating, and 18 of 27 that leave whole, which misses. Another 5 of its slowest cases hadn't ended. No rate was checked for a precursor of Mo, Ru or Hf, on a native oxide, or for any precursor on a layer. The SiO₂ slab isn't in its lowest form. The values here count from the slab as it was prepared, unless they say otherwise.", "definitions": "Energies are electronic ones, in eV, with no zero-point term. A binding energy, a top and a reaction energy count from the surface and the molecule apart, and are negative where they lie lower. A reaction's top is its highest saddle, or what stands in for one, and its products may lie higher still. Its barrier is that top above the whole molecule's bound state, as it's given. No barrier was searched between that state and the gas or a path's start, so the desorption barrier is taken as the binding's size. A reaction's values are those of the site where its path was followed, and its product may lie lower at another. A table of the fastest reaction's rates takes each method's own fastest at each temperature. But on a layer each reaction's way in from the gas was followed too, and gives the top where it's the harder step. A layer's loss counts from the intact layer, with any co-reactant apart. It's that of one of the better-held molecules, so a weaker one may go sooner, and the last ones later. A method that has no value for it is given r²SCAN+rVV10's in the fates. Those and the uptakes are a freshly dosed layer's, before any co-reactant. A star marks what is bound to the surface, and ·H a molecule or ligand that has taken up a hydrogen.", "rates": {"about": "Rates are by transition-state theory, from each named method's energies on r²SCAN+rVV10's structures, with a value for each temperature. The spread is the range of the methods' logarithms. rev-vdW-DF2 and optB88-vdW are close kin, so their agreement shows little. Gases are ideal, with their translation, rigid rotation, symmetry number and spin. Calculated vibrations are r²SCAN+rVV10's harmonic ones, of the whole molecule and of the surface's light atoms that it engages. A small imaginary one counts as real, and any under 50 cm⁻¹ is raised to that. Estimated vibrations come from a rule of ours, which turns a gas's rigid motions into soft vibrations and is fitted to calculated ones, so their prefactors are only typical ones. On 919 calculated states, most of them outside that fit, it misses the free energy's thermal part by 12% on average (about 13-fold in a rate at 280 °C), and by far more with bulky ligands, so it's shifted to match a like calculated state where there is one. For a bulky precursor that is bonded or reacting on an insulator's layer, that shift instead comes from fits of ours to how tightly its structure is held, made on about 4,000 calculated states. With each face left out in turn, they miss those states' thermal part by 5% on average (about threefold in a rate at 250 °C). They're less sure in the most crowded states, and at a top that is no saddle. On a conductor's layer the same fits are used, and are less sure, since they were made on insulators. They're corrected there by half of their mean miss on the clean face, for that precursor or else for others. Every site is taken to cover 0.2 nm², to match the calculated one, to ignore its neighbours and to trap each molecule that strikes it while it's empty. Desorption follows from that by detailed balance. “At once” marks a constant over kT/h, about 10¹³ s⁻¹, where this theory fails and no spread is given. A reaction's rate is how fast an unreacted site is converted for good, if that were its only reaction. A product can fall back until its by-product leaves, or until a further step uses it up, which is assumed to take a second. Only the time that a site spends unreacted is counted, so a rate can exceed that step's. A layer's group that leaves as a molecule counts as lost only once it's in the gas. An H atom that splits off an arriving molecule on a metal is assumed not to return. The rate includes the wait for a molecule, so it can't exceed the collisions, and methods that all reach that limit may still differ on the barrier. Tunnelling, other conformers and a weakly bound molecule's free gliding are left out, so the spread isn't the whole error. These are single steps on an ideal face, and not rates of growth.", "celsius": [150, 250, 350], "pressures_Pa": {"precursor": 10, "inhibitor": 100, "co-reactant": 100}}, "surfaces": {"TiN(100)": {"is": "bare TiN(100)", "work_function_eV": {"r²SCAN+rVV10": 2.79}}, "SiO₂": {"is": "amorphous SiO₂ with 4.1 OH per nm²", "note": "This is one patch of 1.5 nm² of one glass, whose sites differ from each other and from other patches'. It has strained small rings, and hollows about 5 Å deep.", "its_form_here": "These are the values of another form of the surface, 0.02 eV below the prepared one in r²SCAN+rVV10, to which it relaxed once a molecule was taken off.", "slab's_band_edges_from_the_vacuum_eV": {"r²SCAN+rVV10": {"highest_filled": -7.92, "lowest_empty": -1.73}, "HSE06-D3(BJ)": {"highest_filled": -8.86, "lowest_empty": -1.55}}}}, "precursor_on_the_clean_surfaces": {"TiN(100)": {"cell": "1.16 nm², 104 atoms before the gas, 3×3 k-points and 540 eV", "whole_molecule": {"held_by": "2 bonds between its C and the face's Ti and 3 bonds between its O and the face's Ti", "shortest_distances_Å": {"its C to the face's Ti": 2.13, "its O to the face's Ti": 2.13}, "its_most_stretched_bond": "C–O, by 8%", "bader_charge_of_the_bound_molecule_e": -1.15, "binding_energy_eV": {"r²SCAN+rVV10": -1.53, "rev-vdW-DF2": -1.04, "optB88-vdW": -1.26, "spread": "0.49 eV (32%)"}, "vibrations": "calculated", "desorption": {"log10_prefactor_per_second_at_250_C": 19.3, "log10_rate_constant_per_second": {"r²SCAN+rVV10": [1.7, 5.1, 7.4], "rev-vdW-DF2": [7.6, 9.9, 11.4], "optB88-vdW": [5.0, 9.6]}}}, "fastest_reaction_by_r²SCAN+rVV10_at_250_C": {"equation": "Ru(tmm)(CO)₃ → Ru(tmm)(CO)₂* + CO*", "doubts": ["Some of these results are doubtful; see the notes after them."], "sort": "scission of its Ru–CO bond", "lengths_at_its_top_Å": {"Ru–C, parting": 2.74}, "bader_charge_of_the_gas's_atoms_at_its_end_e": -1.15, "barrier_eV": {"r²SCAN+rVV10": 0.76, "rev-vdW-DF2": 0.74, "optB88-vdW": 0.69, "spread": "0.07 eV (9%)"}, "top_eV": {"r²SCAN+rVV10": -0.77, "rev-vdW-DF2": -0.3, "optB88-vdW": -0.57, "spread": "0.47 eV (61%)"}, "reaction_energy_eV": {"r²SCAN+rVV10": -1.75, "rev-vdW-DF2": -1.32, "optB88-vdW": -1.57, "spread": "0.43 eV (25%)"}, "vibrations": "calculated", "log10_prefactor_per_second_at_250_C": 13.1, "notes_on_the_results": {"doubts": ["By r²SCAN+rVV10 at 250 °C its product mostly falls back, so its rate rests on the assumed further step, and would be higher if that is quicker, as when its parts move apart on the metal or one of them desorbs.", "Its reaction energy is that of a lower form of the product, to which no way was calculated."]}}, "other_reactions": [{"equation": "Ru(tmm)(CO)₃ → RuC₇H₆O₃*, with new covalent bonds", "r²SCAN+rVV10": {"reaction_energy_eV": -1.32}, "notes_on_the_results": {"doubts": ["At 250 °C its product mostly falls back."]}}, {"equation": "Ru(tmm)(CO)₃ → C₇H₅O₃Ru* + H*, by C–H scission, with the H going to the face's N", "r²SCAN+rVV10": {"top_eV": 0.39, "reaction_energy_eV": 0.11}, "notes_on_the_results": {"doubts": ["At 250 °C its product mostly falls back."]}}]}, "SiO₂": {"whole_molecule": {"held_by": "1 hydrogen bond between its O and the face's H", "shortest_distances_Å": {"its O to the face's H": 2.04}, "bader_charge_of_the_bound_molecule_e": 0.04, "binding_energy_eV": {"r²SCAN+rVV10": -0.86, "rev-vdW-DF2": -0.73, "optB88-vdW": -1.06, "HSE06-D3(BJ)": -0.93, "ωB97M-V": -0.89, "spread": "0.33 eV (38%)"}, "vibrations": "calculated", "desorption": {"log10_prefactor_per_second_at_250_C": 17.6, "log10_rate_constant_per_second": {"r²SCAN+rVV10": [8.8, 10.5, 11.6], "rev-vdW-DF2": [10.3, 11.7, 12.7], "optB88-vdW": [6.3, 8.5, 9.9], "HSE06-D3(BJ)": [7.9, 9.8, 11.0], "ωB97M-V": [10.2, 11.4]}}}, "fastest_reaction_by_r²SCAN+rVV10_at_250_C": {"equation": "O–H* + Ru(tmm)(CO)₃ → O–Ru(CO)₃(tmm·H)*", "doubts": ["Some of these results are doubtful; see the notes after them."], "sort": "addition of the face's O–H to its tmm ligand and its Ru", "lengths_at_its_top_Å": {"H–C, forming": 1.3, "Ru–O, forming": 3.41}, "bader_charge_of_the_gas's_atoms_at_its_end_e": 0.73, "barrier_eV": {"r²SCAN+rVV10": 1.03, "rev-vdW-DF2": 0.96, "optB88-vdW": 0.96, "HSE06-D3(BJ)": 1.05, "ωB97M-V": 1.02, "spread": "0.09 eV (9%)"}, "top_eV": {"r²SCAN+rVV10": 0.17, "rev-vdW-DF2": 0.24, "optB88-vdW": -0.1, "HSE06-D3(BJ)": 0.12, "ωB97M-V": 0.13, "spread": "0.34 eV (200%)"}, "reaction_energy_eV": {"r²SCAN+rVV10": -1.23, "rev-vdW-DF2": -1.05, "optB88-vdW": -1.39, "HSE06-D3(BJ)": -1.19, "ωB97M-V": -1.33, "spread": "0.34 eV (28%)"}, "vibrations": "calculated", "log10_prefactor_per_second_at_250_C": 12.0, "notes_on_the_results": {"doubts": ["By r²SCAN+rVV10 at 250 °C its product mostly falls back, so its rate rests on the assumed further step, and would be higher if that is quicker.", "Its reaction energy is that of a lower form of the product, to which no way was calculated."]}}, "other_reactions": [{"equation": "Ru(tmm)(CO)₃ → Ru(tmm)(CO)₂* + CO", "doubts": ["Some of these results are doubtful; see the notes after them."], "r²SCAN+rVV10": {"reaction_energy_with_the_by_product_in_the_gas_eV": 0.93}, "notes_on_the_results": {"doubts": ["Its saddle is very loose, or another motion's."]}}]}}, "inhibitor_on_the_clean_surfaces": {"TiN(100)": {"cell": "1.16 nm², 104 atoms before the gas, 3×3 k-points and 510 eV", "whole_molecule": {"held_by": "1 bond between its S and the face's Ti", "shortest_distances_Å": {"its S to the face's Ti": 2.71}, "bader_charge_of_the_bound_molecule_e": -0.1, "binding_energy_eV": {"r²SCAN+rVV10": -1.2, "rev-vdW-DF2": -1.03, "optB88-vdW": -1.18, "spread": "0.17 eV (14%)"}, "vibrations": "calculated", "desorption": {"log10_prefactor_per_second_at_250_C": 17.4, "log10_rate_constant_per_second": {"r²SCAN+rVV10": [4.2, 6.8, 8.5], "rev-vdW-DF2": [6.3, 9.9], "optB88-vdW": [4.5, 7.0, 8.6]}}}, "fastest_reaction_by_r²SCAN+rVV10_at_250_C": {"equation": "PhSH → SPh* + H*, by S–H scission, with the H going to the face's N", "doubts": ["Some of these results are doubtful; see the notes after them."], "sort": "scission of its S–H bond at the face's N", "lengths_at_its_top_Å": {"S–H, parting": 1.5, "H–N, forming": 1.56}, "bader_charge_of_the_gas's_atoms_at_its_end_e": -0.32, "barrier_eV": {"r²SCAN+rVV10": 0.15, "rev-vdW-DF2": 0.18, "optB88-vdW": 0.21, "spread": "0.06 eV (40%)"}, "top_eV": {"r²SCAN+rVV10": -1.05, "rev-vdW-DF2": -0.85, "optB88-vdW": -0.97, "spread": "0.20 eV (19%)"}, "vibrations": "calculated", "log10_prefactor_per_second_at_250_C": 12.4, "notes_on_the_results": {"doubts": ["By r²SCAN+rVV10 at 250 °C its H could return within a second, so its rate holds only if that H is carried off."]}}, "log10_rate_of_the_fastest_reaction_per_site_per_second": {"r²SCAN+rVV10": [5.4, 5.3, 5.3], "rev-vdW-DF2": [5.4, 5.3, 5.3], "optB88-vdW": [5.4, 5.3, 5.3], "spread": [0.0, 0.0, 0.0]}, "other_reactions": [{"equation": "PhSH → SPh* + H*, by S–H scission, on the face's metal atoms", "doubts": ["Some of these results are doubtful; see the notes after them."], "notes_on_the_results": {"doubts": ["Its reaction energy is that of a lower form of the product, to which no way was calculated."]}}, {"equation": "PhSH → SH* + C₆H₅*", "r²SCAN+rVV10": {"top_eV": -0.51}, "notes_on_the_results": {"doubts": ["At 250 °C its product mostly falls back."]}}]}, "SiO₂": {"whole_molecule": {"held_by": "1 hydrogen bond between its S and the face's H and 1 hydrogen bond between its H and the face's O", "shortest_distances_Å": {"its S to the face's H": 2.16, "its H to the face's O": 2.23}, "bader_charge_of_the_bound_molecule_e": 0.07, "binding_energy_eV": {"r²SCAN+rVV10": -0.94, "rev-vdW-DF2": -0.9, "optB88-vdW": -1.17, "HSE06-D3(BJ)": -1.11}, "vibrations": "calculated", "desorption": {"log10_prefactor_per_second_at_250_C": 17.4, "log10_rate_constant_per_second": {"r²SCAN+rVV10": [7.6, 9.5, 10.7], "rev-vdW-DF2": [8.1, 9.9], "optB88-vdW": [4.9, 7.3, 8.9], "HSE06-D3(BJ)": [5.6, 7.9, 9.4], "ωB97M-V": [7.1, 9.1, 10.4]}}}, "fastest_reaction_by_r²SCAN+rVV10_at_250_C": {"equation": "OH* + PhSH → SPh* + H₂O", "sort": "condensation of its S–H with the face's O–H group", "lengths_at_its_top_Å": {"S–H, parting": 1.93, "Si–O, parting": 1.78, "H–O, forming": 1.03, "Si–S, forming": 2.59}, "barrier_eV": {"r²SCAN+rVV10": 1.83, "rev-vdW-DF2": 1.8, "optB88-vdW": 1.93, "HSE06-D3(BJ)": 1.87, "ωB97M-V": 1.96, "spread": "0.16 eV (9%)"}, "top_eV": {"r²SCAN+rVV10": 0.89, "rev-vdW-DF2": 0.91, "optB88-vdW": 0.76, "HSE06-D3(BJ)": 0.76}, "reaction_energy_with_the_by_product_in_the_gas_eV": {"r²SCAN+rVV10": 0.26, "rev-vdW-DF2": 0.22, "optB88-vdW": 0.11, "HSE06-D3(BJ)": 0.05, "ωB97M-V": 0.19, "spread": "0.21 eV (81%)"}, "desorption_barrier_of_the_by_product_eV": {"r²SCAN+rVV10": 0.32, "rev-vdW-DF2": 0.23, "optB88-vdW": 0.28, "HSE06-D3(BJ)": 0.21, "ωB97M-V": 0.27, "spread": "0.11 eV (34%)"}, "vibrations": "calculated"}, "log10_rate_of_the_fastest_reaction_per_site_per_second": {"r²SCAN+rVV10": [-12.6, -10.4, -9.0], "rev-vdW-DF2": [-12.8, -9.1], "optB88-vdW": [-11.7, -9.2, -7.9], "HSE06-D3(BJ)": [-11.3, -9.2, -8.0], "ωB97M-V": [-13.7, -11.3]}, "other_reactions": [{"equation": "PhSH → SPh* + H*, by S–H scission, opening one of the face's Si–O bonds", "notes_on_the_results": {"doubts": ["At 250 °C its product mostly falls back."]}}]}}, "inhibitor_layers": {"TiN(100)": {"form": "a layer of C₆H₅S from PhSH, held by S–Ti bonds (PhSH → C₆H₅S* + ½ H₂)", "molecules_in_the_cell": 5, "molecules_per_nm2": 2.8, "height_Å": 4.6, "bonds_to_the_face": {"S–Ti": {"for_each_molecule": 1.2, "mean_Å": 2.53}}, "share_of_the_face_hidden_from_above": 0.94, "widest_opening_from_above_Å": 1.2, "widest_opening_with_one_missing_Å": 2.6, "energy_of_adding_the_first_eV": {"r²SCAN+rVV10": -2.12, "rev-vdW-DF2": -1.83, "optB88-vdW": -2.0, "spread": "0.29 eV (14%)"}, "loss_by_H₂": {"equation": "C₆H₅S* + H₂ → PhSH + H*", "doubts": ["Some of these results are doubtful; see the notes after them."], "top_eV": {"r²SCAN+rVV10": 0.82, "rev-vdW-DF2": 0.79, "optB88-vdW": 0.85, "spread": "0.06 eV (7%)"}, "note": "In r²SCAN+rVV10 its top is crossed far faster than this, and the rate is set by the escape of what leaves.", "reaction_energy_with_the_by_product_adsorbed_eV": {"r²SCAN+rVV10": 0.7, "rev-vdW-DF2": 0.7, "optB88-vdW": 0.73, "spread": "0.03 eV (4%)"}, "reaction_energy_with_the_by_product_in_the_gas_eV": {"r²SCAN+rVV10": 2.27, "rev-vdW-DF2": 2.08, "optB88-vdW": 2.34, "spread": "0.26 eV (11%)"}, "vibrations": "calculated", "log10_rate_per_molecule_per_second": {"r²SCAN+rVV10": [-17.5, -12.4, -9.0], "rev-vdW-DF2": [-15.3, -7.5], "optB88-vdW": [-18.3, -13.1, -9.6]}, "notes_on_the_results": {"doubts": ["The layer is crowded, in that its weakest molecule gains 0.7 eV less than a lone one in r²SCAN+rVV10. Any one molecule's loss can relieve that, so a fast loss may only thin the layer."]}}}, "SiO₂": {"no_layer": "No layer was built, since by r²SCAN+rVV10 the whole molecule leaves within a second even at 100 °C, and no reaction that was found would leave a lasting product within an hour at 1 kPa and up to 400 °C."}}, "precursor_on_a_full_layer": {"TiN(100)": {"cell": "1.78 nm², with 220 atoms in the slab and its layer, 2×2 k-points and a cutoff of 540 eV", "not_searched": ["The clean face's reaction Ru(tmm)(CO)₃ → C₇H₅O₃Ru* + H*, by C–H scission, with the H going to the face's N wasn't searched here.", "The clean face's reaction Ru(tmm)(CO)₃ → RuC₇H₆O₃*, with new covalent bonds wasn't searched here."], "whole_molecule": {"held_by": "no bond or hydrogen bond, going by distances", "shortest_distances_Å": {"its O to an inhibitor's H": 2.6}, "height_of_its_Ru_above_the_undisturbed_layer's_highest_heavy_atom_Å": 1.0, "bader_charge_of_the_bound_molecule_e": -0.03, "binding_energy_eV": {"r²SCAN+rVV10": -0.53, "rev-vdW-DF2": -0.44, "optB88-vdW": -0.66, "spread": "0.22 eV (42%)"}, "vibrations": "estimated", "desorption": {"log10_rate_constant_per_second": {"r²SCAN+rVV10": [12.6, "at once", "at once"], "rev-vdW-DF2": ["at once", "at once", "at once"], "optB88-vdW": [11.0, 12.3, "at once"]}}}, "log10_rate_of_the_fastest_reaction_per_site_per_second": {"rev-vdW-DF2": [-15.9, -13.4, -11.6], "optB88-vdW": [-10.4, -9.1]}}}, "precursor_on_a_layer_with_one_molecule_missing": {"TiN(100)": {"cell": "1.78 nm², with 208 atoms in the slab and its layer, 2×2 k-points and a cutoff of 540 eV", "not_searched": ["The clean face's reaction Ru(tmm)(CO)₃ → C₇H₅O₃Ru* + H*, by C–H scission, with the H going to the face's N wasn't searched here.", "The clean face's reaction Ru(tmm)(CO)₃ → RuC₇H₆O₃*, with new covalent bonds wasn't searched here."], "whole_molecule": {"held_by": "bonding of its O to the face's Ti", "shortest_distances_Å": {"its O to the face's Ti": 2.33}, "height_of_its_Ru_above_the_undisturbed_layer's_highest_heavy_atom_Å": 1.9, "bader_charge_of_the_bound_molecule_e": -0.05, "binding_energy_eV": {"r²SCAN+rVV10": -1.04, "rev-vdW-DF2": -0.87, "optB88-vdW": -1.14, "spread": "0.27 eV (26%)"}, "vibrations": "estimated", "desorption": {"log10_prefactor_per_second_at_250_C": 17.5, "log10_rate_constant_per_second": {"r²SCAN+rVV10": [6.0, 8.2], "rev-vdW-DF2": [8.0, 9.8, 11.0], "optB88-vdW": [4.7, 7.2, 8.8]}}}, "fastest_reaction_by_r²SCAN+rVV10_at_250_C": {"equation": "Ru(tmm)(CO)₃ → Ru(tmm)(CO)₂* + CO*", "doubts": ["Some of these results are doubtful; see the notes after them."], "sort": "scission of its Ru–CO bond", "lengths_at_its_top_Å": {"Ru–C, parting": 2.45}, "barrier_eV": {"r²SCAN+rVV10": 1.52, "rev-vdW-DF2": 1.45, "optB88-vdW": 1.42, "spread": "0.10 eV (7%)"}, "top_eV": {"r²SCAN+rVV10": 0.48, "rev-vdW-DF2": 0.58, "optB88-vdW": 0.28, "spread": "0.30 eV (62%)"}, "reaction_energy_eV": {"r²SCAN+rVV10": -0.85, "rev-vdW-DF2": -0.63, "optB88-vdW": -0.92, "spread": "0.29 eV (34%)"}, "vibrations": "estimated", "log10_prefactor_per_second_at_250_C": 11.7, "notes_on_the_results": {"doubts": ["Its saddle wasn't followed down to the reactants and the products."]}}, "log10_rate_of_the_fastest_reaction_per_site_per_second": {"r²SCAN+rVV10": [-8.0, -7.1, -6.4], "rev-vdW-DF2": [-9.1, -8.5, -7.3], "optB88-vdW": [-5.7, -5.4, -4.7], "spread": [3.4, 3.1, 2.6]}, "other_reactions": [{"equation": "[C₆H₅S]* + Ru(tmm)(CO)₃ → [C₆H₅S]Ru(tmm)(CO)₂* + CO, where the inhibitor's group is in square brackets", "doubts": ["Some of these results are doubtful; see the notes after them."], "r²SCAN+rVV10": {"reaction_energy_with_the_by_product_in_the_gas_eV": 0.43}, "notes_on_the_results": {"doubts": ["Its saddle wasn't followed down to the reactants and the products."]}}]}}, "comparison": {"about": "These are calculated steps on ideal slabs, and no forecast of whether or where a film grows, even where the methods agree. A rule that we built on such steps called 22 of 50 published cases of selective deposition rightly (44%), where always saying “no selectivity” gets 25. What follows comes from the same states as the rates above. The precursor's uptake is how often an empty site gains it for at least a second. Where the bound molecule stays that long, every collision is assumed to count, less any that a calculated saddle before that state turns back. Otherwise it's the collisions times the chance of its likeliest reaction that leaves its central atom there. It has a range where a product can fall back or carry that atom off, or where the whole molecule, if it ignored its neighbours, would fill most sites but leaves within a second, as the further step that uses that state up takes a second or no time. Where r²SCAN+rVV10 has a by-product leave within that second, its calculated exit is the further step, and gives no range. By our own criterion the inhibitor stays where a lone molecule takes the layer's form within 100 s at 100 Pa, and then can't return to the gas within a second. A form that loses an H to a metal, or an acidic one to a bare metallic nitride's N or a metal's adsorbed O (whose hop to the metal is assumed), stays instead unless it's over 0.2 eV uphill in free energy, with that H adsorbed or gone as H₂ at 0.1 Pa, and always where we lack the H's energy. The layer is then taken to be complete, unless heat removes one of its molecules, or takes one over the top of a scission on a metal (other than a β hydrogen's), within a second, which may only thin it, and the precursor then has no rate. Nor has it where a form that wouldn't last crosses such a top, or loses one of two fragments other than H, sooner than it returns to the gas. Otherwise, where no form stays the surface is taken to be clean, though a few molecules may still break there, and where only another form does, whose layer wasn't calculated, the precursor has no rate. A layer is full by our own cut-off on what a further molecule gains, and a missing molecule's site is as it was before the inhibitor came. Further bonds, cross-links and reactions of a molecule's leftover ligands are left out, and only a few sorts of loss were searched. A form that has given off a by-product is assumed not to return, though on a hydroxylated oxide it might, by taking a neighbouring OH's proton.", "the_inhibitor's_fate": {"TiN(100)": {"note": "These leave out its decomposition, which has no calculated rate.", "r²SCAN+rVV10": ["stays unless it decomposes", "stays unless it decomposes", "stays unless it decomposes"], "rev-vdW-DF2": ["stays unless it decomposes", "stays unless it decomposes", "stays unless it decomposes"], "optB88-vdW": ["stays unless it decomposes", "stays unless it decomposes", "stays unless it decomposes"]}, "SiO₂": {"r²SCAN+rVV10": ["reacts too slowly to stay", "reacts too slowly to stay", "reacts too slowly to stay"], "rev-vdW-DF2": ["reacts too slowly to stay", "reacts too slowly to stay", "reacts too slowly to stay"], "optB88-vdW": ["reacts too slowly to stay", "reacts too slowly to stay", "reacts too slowly to stay"], "HSE06-D3(BJ)": ["reacts too slowly to stay", "reacts too slowly to stay", "reacts too slowly to stay"], "ωB97M-V": ["reacts too slowly to stay", "reacts too slowly to stay", "reacts too slowly to stay"]}}, "log10_of_the_precursor's_uptake_on_TiN(100)_over_that_on_SiO₂": {"without the inhibitor": {"r²SCAN+rVV10": [7.6, "6.8 to 8.0", "3.2 to 9.5"], "rev-vdW-DF2": ["5.3 to 7.1", "2.6 to 7.3", "0.3 to 8.0"], "optB88-vdW": [4.2, "1.8 to 5.7", "-0.4 to 6.8"], "spread": [3.4, 5.0, 3.6]}}, "at_250_C": {"the inhibitor": "By r²SCAN+rVV10, on TiN(100) the inhibitor stays unless it decomposes, and on SiO₂ it reacts too slowly to stay. On TiN(100) one more molecule would still lower the free energy, by about 0.2 eV, so a real layer may be denser, and may block better. On TiN(100) no rate is given for the layer's loss by heat.", "without the inhibitor": "By r²SCAN+rVV10, on TiN(100) the precursor is taken up by reacting (Ru(tmm)(CO)₃ → Ru(tmm)(CO)₂* + CO*), at about 10^3 s⁻¹, or at about 10^4 s⁻¹ if the product of another path (Ru(tmm)(CO)₃ → RuC₇H₆O₃*, with new covalent bonds), which can fall back, is used up at once. On SiO₂ the precursor is taken up by reacting (O–H* + Ru(tmm)(CO)₃ → O–Ru(CO)₃(tmm·H)*), at about 10^-4 s⁻¹. Its calculated uptake is at least tenfold faster on TiN(100) by all 3 methods."}}, "run_times": {"about": "Measured hours of all the calculations that this pair draws on, most of which other records share. A card is a GPU.", "programs": ["dft", "dft", "PET-MAD-S 1.6.0", "dft-python", "simple-dftd3 1.7"], "r²SCAN+rVV10": {"core_hours": 1618.35}, "rev-vdW-DF2": {"core_hours": 176.04}, "optB88-vdW": {"core_hours": 219.08}, "HSE06-D3(BJ)": {"core_hours": 1.42, "card_hours": 0.09}, "ωB97M-V": {"core_hours": 5.07, "card_hours": 0.18}, "searches, and other runs": {"core_hours": 663.56, "card_hours": 0.28}}}